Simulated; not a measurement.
{"formula": "Al2SiO5", "space_group": "P-1", "property": "elastic stiffness", "method": {"name": "r²SCAN, from the stresses under strains of about 1% with the atoms relaxed, at 0 K", "program": "dft", "known_error": "In our tests of r²SCAN on semiconductors and insulators without moments, the bulk modulus was typically 6% from the measured one (167 crystals), and the shear modulus 4%, mostly too high (57)."}, "notes": ["The constants are the independent ones, in Voigt's notation, with x along a and y in the plane of a and b.", "The first three moduli are a polycrystal's, as Hill's means of Reuss's and Voigt's bounds, and they give the sound speeds and the Debye temperature. The hydrostatic bulk modulus is a single crystal's, in the limit of zero pressure. The minimum conductivity is Cahill's estimate of what vibrations alone would carry in the same solid fully disordered, at high temperature, and isn't the crystal's.", "An elastically stable crystal can still have unstable vibrations.", "The remaining notes are on the crystal's structure and ground state.", "The gap in r²SCAN is typically 20 to 30% too narrow, by our tests."], "values": {"bulk_modulus_GPa": 192, "shear_modulus_GPa": 134, "young_modulus_GPa": 327, "poisson_ratio": 0.22, "elastically_stable": true, "elastic_constants_GPa": {"C11": 387, "C12": 67.2, "C13": 112, "C22": 394, "C23": 107, "C33": 377, "C44": 129, "C55": 173, "C66": 99.0, "C14": 12.7, "C15": -23.4, "C16": -8.5, "C24": -7.7, "C25": -1.2, "C26": -3.1, "C34": 0.0, "C35": -19.6, "C36": 0.3, "C45": -4.8, "C46": -6.3, "C56": 24.6}, "density_g_per_cm3": 3.67, "hydrostatic_bulk_modulus_GPa": 191, "bulk_modulus_bounds_GPa": [191, 192], "shear_modulus_bounds_GPa": [130, 138], "universal_anisotropy_index": 0.32, "bulk_over_shear_modulus": 1.43, "young_moduli_along_x_y_z_GPa": [347, 359, 323], "linear_compressibilities_along_x_y_z_per_TPa": [1.83, 1.79, 1.62], "longitudinal_sound_speed_km_per_s": 10.1, "transverse_sound_speed_km_per_s": 6.05, "mean_sound_speed_km_per_s": 6.69, "debye_temperature_K": 952, "minimum_lattice_thermal_conductivity_W_per_m_K": 2.8}, "measured": ["The measured bulk modulus is 193 GPa, by high-pressure x-ray diffraction, on a single crystal (Yang et al., American Mineralogist, 1997).", "Crystals usually soften as they warm, so a modulus that is measured at room temperature tends to lie below the true one at 0 K.", "Measured on Al2SiO5 (sillimanite, Pnma): Debye temperature 772 K (from elastic constants).", "Measured on Al2SiO5 (Pnma): Debye temperature 900 K (calorimetric, adiabatic calorimetry below about 20 K).", "Measured: Poisson's ratio 0.241 (polycrystal, 97.6% dense, ultrasonic Vp/Vs at 0.2 GPa).", "Measured on Al2SiO5 (sillimanite, Pnma): Young's modulus 235.9 GPa.", "Measured on Al2SiO5 (sillimanite, Pnma): Young's modulus 236 GPa (single crystal, isotropic average).", "Measured: bulk modulus 190 GPa (kyanite, with K' = 4).", "Measured: density 3.6 g/cm³ (kyanite).", "Measured: density 3.6 g/cm³ (kyanite, from specific gravity).", "Measured: longitudinal speed of sound 9.211 km/s (polycrystal, 97.6% dense, ultrasonic pulse transmission).", "Measured on Al2SiO5 (Pnnm): mean speed of sound 6.204 km/s (measured elastic constants).", "Measured: shear modulus 96.6 GPa (kyanite, 298 K).", "Measured: transverse speed of sound 5.371 km/s (polycrystal, 97.6% dense, ultrasonic pulse transmission)."], "structure": {"cell": {"a": 5.572, "b": 7.126, "c": 7.851, "alpha": 74, "beta": 89.97, "gamma": 78.88}, "sites": [["Al", "2i", 0.042, 0.3246, 0.296], ["Al", "2i", 0.1405, 0.9004, 0.3864], ["Al", "2i", 0.3357, 0.1115, 0.083], ["Al", "2i", 0.4504, 0.7028, 0.6988], ["Si", "2i", 0.2065, 0.7037, 0.065], ["Si", "2i", 0.3106, 0.2912, 0.6684], ["O", "2i", 0.0344, 0.2911, 0.0533], ["O", "2i", 0.0711, 0.2823, 0.5547], ["O", "2i", 0.1392, 0.8785, 0.6307], ["O", "2i", 0.1669, 0.8914, 0.1524], ["O", "2i", 0.2558, 0.4983, 0.2309], ["O", "2i", 0.2555, 0.501, 0.7249], ["O", "2i", 0.3192, 0.1224, 0.3151], ["O", "2i", 0.3711, 0.1094, 0.8532], ["O", "2i", 0.4353, 0.7167, 0.9354], ["O", "2i", 0.4549, 0.7249, 0.4546]], "relaxed_in": "r²SCAN", "starting_structure": "a measured one from the Crystallography Open Database"}, "ground_state": {"method": "r²SCAN", "program": "dft", "energy_above_hull_meV_per_atom": 0, "magnetic_order": "none"}, "run_times": {"this_property": ["r²SCAN relaxation in a fixed cell for the elastic constants, 5 runs (32 atoms, 72 k-points): from 2.0 min to 4.0 min (both of those: 5 steps) on 4 vCPUs, summing to 15 min.", "r²SCAN relaxation in a fixed cell for the elastic constants, 6 runs (32 atoms, 72 k-points): from 41 s to 57 s (both of those: 6 steps) on 16 vCPUs, summing to 5.3 min.", "r²SCAN relaxation in a fixed cell for the elastic constants (32 atoms, 72 k-points, 5 steps): 9 s on one H100 GPU.", "Together these used 2.4 vCPU-hours and 9 s of an H100."]}}